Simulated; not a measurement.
{"series": "ZrO2 with n La on cation sites and n F on anion sites, in a cell of 32 formula units, stress-free", "what_changes": "the number n", "about": "These values are gathered from the members' own records, and the series may have further members that aren't given here. A pair of members is compared in the methods that have both. The methods disagree on it if two put it in opposite orders, each by more than any stated margin, and it's otherwise too close to tell if one is within that margin. Signs are counted likewise. A percentage is null where the mean size is within the margin. Agreement between methods doesn't show that they're right.", "quantities": [{"quantity": "the monoclinic (P2₁/c) phase's energy over the polar phase's, in meV per formula unit", "methods_and_checks": ["DFT, from structures that the learned potential PET-MAD proposed. Each semilocal functional has its own relaxations, and any other method is a single point on those of r²SCAN+rVV10. The nearest checks against measurements follow, for r²SCAN+rVV10. The tetragonal phase's energy over the monoclinic's at 0 K, against the heats of that change in hot HfO2 and ZrO2: 28% too high on 2 values (mark 30%); the change is 98% off. This missed our marks. Whether the dopants with which one lab found a high remanent polarisation (Y, La, Sr, Ba, Nd, Sm and Er) favour polar over monoclinic HfO2, at 6.25%, more than those with a low one (Al, Ga, In, Mg, Co and Ni): 42 of 42 pairs go the right way. This met our marks. The order within either group wasn't tested. Which way HfO2's phases move with more Y, Sr, Ba, Mg or Ce, against experiment: 5 of 6 go the right way. This met our marks. The wrong one is Mg's."], "members": [{"member": "n = 0 (Zr32O64)", "r²SCAN+rVV10": -34.2, "r²SCAN": -50.4, "PBEsol": -52.7, "LDA": -39.5, "HSE06": -62.7, "RPA@r²SCAN": -39.3}, {"member": "n = 1 (Zr31LaO63F)", "r²SCAN+rVV10": -26.2, "r²SCAN": -42.5, "PBEsol": -44.9, "LDA": -30.8, "HSE06": -55.1}, {"member": "n = 2 (Zr30La2O62F2)", "r²SCAN+rVV10": -15.0, "r²SCAN": -30.3, "PBEsol": -33.4, "LDA": -19.2, "HSE06": -42.3}, {"member": "n = 4 (Zr28La4O60F4)", "r²SCAN+rVV10": -11.9, "r²SCAN": -26.8, "PBEsol": -28.8, "LDA": -15.4, "HSE06": -42.9}], "agreement": {"margin": 2.0, "all methods": {"on_each_member's_sign": {"agree": 4, "disagree": 0}, "on_each_pair's_order": {"agree": 5, "disagree": 0, "too_close_to_tell": 1}}, "r²SCAN against r²SCAN+rVV10": {"on_each_member's_sign": {"agree": 4, "disagree": 0}, "on_each_pair's_order": {"agree": 6, "disagree": 0}, "mean_difference": -15.7, "mean_absolute_difference_as_percent_of_the_mean_size": 71.8, "mean_absolute_difference_in_changes_between_members_as_percent_of_their_mean_size": 6.5}, "PBEsol against r²SCAN+rVV10": {"on_each_member's_sign": {"agree": 4, "disagree": 0}, "on_each_pair's_order": {"agree": 6, "disagree": 0}, "mean_difference": -18.1, "mean_absolute_difference_as_percent_of_the_mean_size": 83.0, "mean_absolute_difference_in_changes_between_members_as_percent_of_their_mean_size": 7.0}, "LDA against r²SCAN+rVV10": {"on_each_member's_sign": {"agree": 4, "disagree": 0}, "on_each_pair's_order": {"agree": 6, "disagree": 0}, "mean_difference": -4.4, "mean_absolute_difference_as_percent_of_the_mean_size": 20.2, "mean_absolute_difference_in_changes_between_members_as_percent_of_their_mean_size": 7.4}, "HSE06 against r²SCAN+rVV10": {"on_each_member's_sign": {"agree": 4, "disagree": 0}, "on_each_pair's_order": {"agree": 5, "disagree": 0, "too_close_to_tell": 1}, "mean_difference": -28.9, "mean_absolute_difference_as_percent_of_the_mean_size": 132.5, "mean_absolute_difference_in_changes_between_members_as_percent_of_their_mean_size": 14.7}}}, {"quantity": "the tetragonal (P4₂/nmc) phase's energy over the polar phase's, in meV per formula unit", "methods_and_checks": ["DFT, from structures that the learned potential PET-MAD proposed. Each semilocal functional has its own relaxations, and any other method is a single point on those of r²SCAN+rVV10. The nearest checks against measurements follow, for r²SCAN+rVV10. The tetragonal phase's energy over the monoclinic's at 0 K, against the heats of that change in hot HfO2 and ZrO2: 28% too high on 2 values (mark 30%); the change is 98% off. This missed our marks. Whether the dopants with which one lab found a high remanent polarisation (Y, La, Sr, Ba, Nd, Sm and Er) favour polar over monoclinic HfO2, at 6.25%, more than those with a low one (Al, Ga, In, Mg, Co and Ni): 42 of 42 pairs go the right way. This met our marks. The order within either group wasn't tested. Which way HfO2's phases move with more Y, Sr, Ba, Mg or Ce, against experiment: 5 of 6 go the right way. This met our marks. The wrong one is Mg's."], "members": [{"member": "n = 0 (Zr32O64)", "r²SCAN+rVV10": 26.8, "r²SCAN": 30.4, "PBEsol": 26.0, "LDA": 10.1, "HSE06": 31.7, "RPA@r²SCAN": 24.3}, {"member": "n = 1 (Zr31LaO63F)", "r²SCAN+rVV10": 26.8, "r²SCAN": 30.1, "PBEsol": 25.3, "LDA": 10.2, "HSE06": 31.6}, {"member": "n = 2 (Zr30La2O62F2)", "r²SCAN+rVV10": 17.5, "r²SCAN": 21.4, "PBEsol": 15.9, "LDA": 0.8, "HSE06": 22.6}, {"member": "n = 4 (Zr28La4O60F4)", "note": "Its own record lists a doubt. The cell that is listed as tetragonal is so only on average. It has distorted with the cell's own period, and only 61% of the Hf and Zr that could have eight bonds keep them. An undistorted tetragonal phase would lie higher.", "r²SCAN+rVV10": 7.6, "r²SCAN": 12.4, "PBEsol": 6.3, "LDA": -8.9, "HSE06": 14.7}], "agreement": {"margin": 2.0, "all methods": {"on_each_member's_sign": {"agree": 2, "disagree": 1, "too_close_to_tell": 1}, "on_each_pair's_order": {"agree": 5, "disagree": 0, "too_close_to_tell": 1}}, "r²SCAN against r²SCAN+rVV10": {"on_each_member's_sign": {"agree": 4, "disagree": 0}, "on_each_pair's_order": {"agree": 5, "disagree": 0, "too_close_to_tell": 1}, "mean_difference": 3.9, "mean_absolute_difference_as_percent_of_the_mean_size": 19.8, "mean_absolute_difference_in_changes_between_members_as_percent_of_their_mean_size": 7.2}, "PBEsol against r²SCAN+rVV10": {"on_each_member's_sign": {"agree": 4, "disagree": 0}, "on_each_pair's_order": {"agree": 5, "disagree": 0, "too_close_to_tell": 1}, "mean_difference": -1.3, "mean_absolute_difference_as_percent_of_the_mean_size": 6.6, "mean_absolute_difference_in_changes_between_members_as_percent_of_their_mean_size": 3.9}, "LDA against r²SCAN+rVV10": {"on_each_member's_sign": {"agree": 2, "disagree": 1, "too_close_to_tell": 1}, "on_each_pair's_order": {"agree": 5, "disagree": 0, "too_close_to_tell": 1}, "mean_difference": -16.6, "mean_absolute_difference_as_percent_of_the_mean_size": 84.5, "mean_absolute_difference_in_changes_between_members_as_percent_of_their_mean_size": 1.0}, "HSE06 against r²SCAN+rVV10": {"on_each_member's_sign": {"agree": 4, "disagree": 0}, "on_each_pair's_order": {"agree": 5, "disagree": 0, "too_close_to_tell": 1}, "mean_difference": 5.47, "mean_absolute_difference_as_percent_of_the_mean_size": 27.8, "mean_absolute_difference_in_changes_between_members_as_percent_of_their_mean_size": 10.6}}}, {"quantity": "the polar phase's gap, in eV", "methods_and_checks": ["DFT, from structures that the learned potential PET-MAD proposed. Each semilocal functional has its own relaxations, and any other method is a single point on those of r²SCAN+rVV10. The gap counts a defect's level. The nearest checks against measurements follow. The HSE06 gap, against a film of Hf0.5Zr0.5O2: 6% too high on 1 value (mark 10%). This met our marks."], "members": [{"member": "n = 0 (Zr32O64)", "r²SCAN+rVV10": 4.4, "r²SCAN": 4.4, "PBEsol": 3.87, "LDA": 3.9, "HSE06": 5.52, "G₀W₀@r²SCAN": 5.76}, {"member": "n = 1 (Zr31LaO63F)", "r²SCAN+rVV10": 4.4, "r²SCAN": 4.4, "PBEsol": 3.86, "LDA": 3.88, "HSE06": 5.51}, {"member": "n = 2 (Zr30La2O62F2)", "r²SCAN+rVV10": 4.38, "r²SCAN": 4.4, "PBEsol": 3.86, "LDA": 3.86, "HSE06": 5.5}, {"member": "n = 4 (Zr28La4O60F4)", "r²SCAN+rVV10": 4.33, "r²SCAN": 4.34, "PBEsol": 3.81, "LDA": 3.81, "HSE06": 5.45}], "agreement": {"margin": 0.03, "all methods": {"on_each_member's_sign": {"agree": 4, "disagree": 0}, "on_each_pair's_order": {"agree": 3, "disagree": 0, "too_close_to_tell": 3}}, "r²SCAN against r²SCAN+rVV10": {"on_each_member's_sign": {"agree": 4, "disagree": 0}, "on_each_pair's_order": {"agree": 3, "disagree": 0, "too_close_to_tell": 3}, "mean_difference": 0.0075, "mean_absolute_difference_as_percent_of_the_mean_size": 0.2, "mean_absolute_difference_in_changes_between_members_as_percent_of_their_mean_size": 30.4}, "PBEsol against r²SCAN+rVV10": {"on_each_member's_sign": {"agree": 4, "disagree": 0}, "on_each_pair's_order": {"agree": 3, "disagree": 0, "too_close_to_tell": 3}, "mean_difference": -0.528, "mean_absolute_difference_as_percent_of_the_mean_size": 12.1, "mean_absolute_difference_in_changes_between_members_as_percent_of_their_mean_size": 30.4}, "LDA against r²SCAN+rVV10": {"on_each_member's_sign": {"agree": 4, "disagree": 0}, "on_each_pair's_order": {"agree": 3, "disagree": 0, "too_close_to_tell": 3}, "mean_difference": -0.515, "mean_absolute_difference_as_percent_of_the_mean_size": 11.8, "mean_absolute_difference_in_changes_between_members_as_percent_of_their_mean_size": 26.1}, "HSE06 against r²SCAN+rVV10": {"on_each_member's_sign": {"agree": 4, "disagree": 0}, "on_each_pair's_order": {"agree": 3, "disagree": 0, "too_close_to_tell": 3}, "mean_difference": 1.12, "mean_absolute_difference_as_percent_of_the_mean_size": 25.5, "mean_absolute_difference_in_changes_between_members_as_percent_of_their_mean_size": 13.0}}}, {"quantity": "the barrier to uniform reversal by the tetragonal structure, in meV per formula unit", "methods_and_checks": ["DFT, from structures that the learned potential PET-MAD proposed. Each semilocal functional has its own relaxations, and any other method is a single point on those of r²SCAN+rVV10. A barrier is its top over the starting state, so it leaves out the larger climb from any lower structure on the way. Barriers have no measured values. The nearest checks against measurements follow, for r²SCAN+rVV10. The steepest slope of a uniform reversal's energy against its polarisation, on the route where it's least, against the coercive fields along c of (111) HfO2 films with Ce, Y or Zr: 7.7 times as large on 5 values (mark 50%). This missed our marks. Films switch by nuclei and moving walls."], "members": [{"member": "n = 0 (Zr32O64)", "r²SCAN+rVV10": 42.2, "r²SCAN": 40.8, "PBEsol": 41.5, "LDA": 39.0, "HSE06": 41.1, "RPA@r²SCAN": 45.6}, {"member": "n = 1 (Zr31LaO63F)", "r²SCAN+rVV10": 39.3, "r²SCAN": 38.1, "PBEsol": 37.9, "LDA": 35.2, "HSE06": 38.0}, {"member": "n = 2 (Zr30La2O62F2)", "r²SCAN+rVV10": 37.9, "r²SCAN": 37.0, "PBEsol": 35.8, "LDA": 32.7, "HSE06": 37.3}, {"member": "n = 4 (Zr28La4O60F4)", "r²SCAN+rVV10": 46.0, "r²SCAN": 43.9, "PBEsol": 43.0, "LDA": 40.6, "HSE06": 45.1}], "agreement": {"margin": 2.0, "all methods": {"on_each_member's_sign": {"agree": 4, "disagree": 0}, "on_each_pair's_order": {"agree": 4, "disagree": 0, "too_close_to_tell": 2}}, "r²SCAN against r²SCAN+rVV10": {"on_each_member's_sign": {"agree": 4, "disagree": 0}, "on_each_pair's_order": {"agree": 5, "disagree": 0, "too_close_to_tell": 1}, "mean_difference": -1.4, "mean_absolute_difference_as_percent_of_the_mean_size": 3.4, "mean_absolute_difference_in_changes_between_members_as_percent_of_their_mean_size": 14.0}, "PBEsol against r²SCAN+rVV10": {"on_each_member's_sign": {"agree": 4, "disagree": 0}, "on_each_pair's_order": {"agree": 4, "disagree": 0, "too_close_to_tell": 2}, "mean_difference": -1.8, "mean_absolute_difference_as_percent_of_the_mean_size": 4.4, "mean_absolute_difference_in_changes_between_members_as_percent_of_their_mean_size": 27.9}, "LDA against r²SCAN+rVV10": {"on_each_member's_sign": {"agree": 4, "disagree": 0}, "on_each_pair's_order": {"agree": 4, "disagree": 0, "too_close_to_tell": 2}, "mean_difference": -4.47, "mean_absolute_difference_as_percent_of_the_mean_size": 10.8, "mean_absolute_difference_in_changes_between_members_as_percent_of_their_mean_size": 28.3}, "HSE06 against r²SCAN+rVV10": {"on_each_member's_sign": {"agree": 4, "disagree": 0}, "on_each_pair's_order": {"agree": 5, "disagree": 0, "too_close_to_tell": 1}, "mean_difference": -0.975, "mean_absolute_difference_as_percent_of_the_mean_size": 2.4, "mean_absolute_difference_in_changes_between_members_as_percent_of_their_mean_size": 8.5}}}, {"quantity": "the barrier to uniform reversal across the cation planes, in meV per formula unit", "methods_and_checks": ["DFT, from structures that the learned potential PET-MAD proposed. Each semilocal functional has its own relaxations, and any other method is a single point on those of r²SCAN+rVV10. A barrier is its top over the starting state, so it leaves out the larger climb from any lower structure on the way. Barriers have no measured values. The nearest checks against measurements follow, for r²SCAN+rVV10. The steepest slope of a uniform reversal's energy against its polarisation, on the route where it's least, against the coercive fields along c of (111) HfO2 films with Ce, Y or Zr: 7.7 times as large on 5 values (mark 50%). This missed our marks. Films switch by nuclei and moving walls."], "members": [{"member": "n = 0 (Zr32O64)", "r²SCAN+rVV10": 129.1, "r²SCAN": 142.4, "PBEsol": 134.8, "LDA": 130.7, "HSE06": 163.8, "RPA@r²SCAN": 144.0}, {"member": "n = 1 (Zr31LaO63F)", "r²SCAN+rVV10": 126.0, "r²SCAN": 138.3, "PBEsol": 132.0, "LDA": 129.7, "HSE06": 158.9}, {"member": "n = 2 (Zr30La2O62F2)", "r²SCAN+rVV10": 133.4, "r²SCAN": 144.3, "PBEsol": 136.4, "LDA": 136.4, "HSE06": 163.5}, {"member": "n = 4 (Zr28La4O60F4)", "r²SCAN+rVV10": 130.6, "r²SCAN": 140.1, "PBEsol": 131.4, "LDA": 132.8, "HSE06": 157.2}], "agreement": {"margin": 2.0, "all methods": {"on_each_member's_sign": {"agree": 4, "disagree": 0}, "on_each_pair's_order": {"agree": 2, "disagree": 1, "too_close_to_tell": 3}}, "r²SCAN against r²SCAN+rVV10": {"on_each_member's_sign": {"agree": 4, "disagree": 0}, "on_each_pair's_order": {"agree": 3, "disagree": 0, "too_close_to_tell": 3}, "mean_difference": 11.5, "mean_absolute_difference_as_percent_of_the_mean_size": 8.9, "mean_absolute_difference_in_changes_between_members_as_percent_of_their_mean_size": 54.0}, "PBEsol against r²SCAN+rVV10": {"on_each_member's_sign": {"agree": 4, "disagree": 0}, "on_each_pair's_order": {"agree": 3, "disagree": 0, "too_close_to_tell": 3}, "mean_difference": 3.88, "mean_absolute_difference_as_percent_of_the_mean_size": 3.0, "mean_absolute_difference_in_changes_between_members_as_percent_of_their_mean_size": 77.2}, "LDA against r²SCAN+rVV10": {"on_each_member's_sign": {"agree": 4, "disagree": 0}, "on_each_pair's_order": {"agree": 4, "disagree": 0, "too_close_to_tell": 2}, "mean_difference": 2.62, "mean_absolute_difference_as_percent_of_the_mean_size": 2.0, "mean_absolute_difference_in_changes_between_members_as_percent_of_their_mean_size": 30.0}, "HSE06 against r²SCAN+rVV10": {"on_each_member's_sign": {"agree": 4, "disagree": 0}, "on_each_pair's_order": {"agree": 3, "disagree": 0, "too_close_to_tell": 3}, "mean_difference": 31.1, "mean_absolute_difference_as_percent_of_the_mean_size": 23.9, "mean_absolute_difference_in_changes_between_members_as_percent_of_their_mean_size": 114.3}}}, {"quantity": "the barrier on the lowest free path found, in meV per formula unit", "methods_and_checks": ["DFT, from structures that the learned potential PET-MAD proposed. Each semilocal functional has its own relaxations, and any other method is a single point on those of r²SCAN+rVV10. A barrier is its top over the starting state, so it leaves out the larger climb from any lower structure on the way. On a free path the rows of atoms needn't reverse in step, so its barrier depends on the cell's size. The main method is r²SCAN+rVV10. The other methods have only the saddle that is highest in the main one. Barriers have no measured values. The nearest checks against measurements follow, for r²SCAN+rVV10. The steepest slope of a uniform reversal's energy against its polarisation, on the route where it's least, against the coercive fields along c of (111) HfO2 films with Ce, Y or Zr: 7.7 times as large on 5 values (mark 50%). This missed our marks. Films switch by nuclei and moving walls."], "members": [{"member": "n = 0 (Zr32O64)", "note": "Its rows are in step at its top.", "r²SCAN+rVV10": 42.2, "r²SCAN": 40.8, "PBEsol": 41.6, "LDA": 38.3, "HSE06": 40.9}, {"member": "n = 1 (Zr31LaO63F)", "note": "Its rows are in step at its top.", "r²SCAN+rVV10": 37.4, "r²SCAN": 36.5, "PBEsol": 35.9, "LDA": 32.4, "HSE06": 36.2}, {"member": "n = 2 (Zr30La2O62F2)", "note": "Its rows are in step at its top.", "r²SCAN+rVV10": 35.6, "r²SCAN": 34.7, "PBEsol": 33.4, "LDA": 30.0, "HSE06": 34.5}, {"member": "n = 4 (Zr28La4O60F4)", "note": "Not every route had a reversed state to search towards.", "r²SCAN+rVV10": 39.6, "r²SCAN": 37.8, "PBEsol": 37.7, "LDA": 37.3, "HSE06": 37.4}], "agreement": {"margin": 2.0, "all methods": {"on_each_member's_sign": {"agree": 4, "disagree": 0}, "on_each_pair's_order": {"agree": 3, "disagree": 0, "too_close_to_tell": 3}}, "r²SCAN against r²SCAN+rVV10": {"on_each_member's_sign": {"agree": 4, "disagree": 0}, "on_each_pair's_order": {"agree": 4, "disagree": 0, "too_close_to_tell": 2}, "mean_difference": -1.25, "mean_absolute_difference_as_percent_of_the_mean_size": 3.2, "mean_absolute_difference_in_changes_between_members_as_percent_of_their_mean_size": 14.5}, "PBEsol against r²SCAN+rVV10": {"on_each_member's_sign": {"agree": 4, "disagree": 0}, "on_each_pair's_order": {"agree": 4, "disagree": 0, "too_close_to_tell": 2}, "mean_difference": -1.55, "mean_absolute_difference_as_percent_of_the_mean_size": 4.0, "mean_absolute_difference_in_changes_between_members_as_percent_of_their_mean_size": 23.6}, "LDA against r²SCAN+rVV10": {"on_each_member's_sign": {"agree": 4, "disagree": 0}, "on_each_pair's_order": {"agree": 4, "disagree": 0, "too_close_to_tell": 2}, "mean_difference": -4.2, "mean_absolute_difference_as_percent_of_the_mean_size": 10.9, "mean_absolute_difference_in_changes_between_members_as_percent_of_their_mean_size": 50.0}, "HSE06 against r²SCAN+rVV10": {"on_each_member's_sign": {"agree": 4, "disagree": 0}, "on_each_pair's_order": {"agree": 4, "disagree": 0, "too_close_to_tell": 2}, "mean_difference": -1.45, "mean_absolute_difference_as_percent_of_the_mean_size": 3.7, "mean_absolute_difference_in_changes_between_members_as_percent_of_their_mean_size": 15.5}}}, {"quantity": "the polarisation that reverses by the tetragonal structure, in μC/cm²", "methods_and_checks": ["DFT, from structures that the learned potential PET-MAD proposed. Each semilocal functional has its own relaxations, and any other method is a single point on those of r²SCAN+rVV10. The nearest checks against measurements follow, for r²SCAN+rVV10. The polarisation by the tetragonal route, against spontaneous ones inferred from Y-doped HfO2 films: 12% off on 3 values (mark 20%). This met our marks. That polarisation, against √3 times the remanent one of (111) HfO2 films with Ce, Y or Zr: 2.1 times as large on 5 values (mark 20%); the changes are 46% off; 2 of 2 go the right way. This missed our marks. A remanent value counts only the part of a film that is polar and switches."], "members": [{"member": "n = 0 (Zr32O64)", "r²SCAN+rVV10": 53.7, "r²SCAN": 51.7, "PBEsol": 54.5, "LDA": 56.4}, {"member": "n = 1 (Zr31LaO63F)", "r²SCAN+rVV10": 51.1, "r²SCAN": 49.0, "PBEsol": 51.7, "LDA": 53.6}, {"member": "n = 2 (Zr30La2O62F2)", "r²SCAN+rVV10": 47.6, "r²SCAN": 45.6, "PBEsol": 48.2, "LDA": 49.9}, {"member": "n = 4 (Zr28La4O60F4)", "r²SCAN+rVV10": 42.2, "r²SCAN": 39.8, "PBEsol": 42.2, "LDA": 43.3}], "agreement": {"margin": 0.3, "all methods": {"on_each_member's_sign": {"agree": 4, "disagree": 0}, "on_each_pair's_order": {"agree": 6, "disagree": 0}}, "r²SCAN against r²SCAN+rVV10": {"on_each_member's_sign": {"agree": 4, "disagree": 0}, "on_each_pair's_order": {"agree": 6, "disagree": 0}, "mean_difference": -2.13, "mean_absolute_difference_as_percent_of_the_mean_size": 4.4, "mean_absolute_difference_in_changes_between_members_as_percent_of_their_mean_size": 3.4}, "PBEsol against r²SCAN+rVV10": {"on_each_member's_sign": {"agree": 4, "disagree": 0}, "on_each_pair's_order": {"agree": 6, "disagree": 0}, "mean_difference": 0.5, "mean_absolute_difference_as_percent_of_the_mean_size": 1.0, "mean_absolute_difference_in_changes_between_members_as_percent_of_their_mean_size": 6.3}, "LDA against r²SCAN+rVV10": {"on_each_member's_sign": {"agree": 4, "disagree": 0}, "on_each_pair's_order": {"agree": 6, "disagree": 0}, "mean_difference": 2.15, "mean_absolute_difference_as_percent_of_the_mean_size": 4.4, "mean_absolute_difference_in_changes_between_members_as_percent_of_their_mean_size": 13.2}}}, {"quantity": "the polarisation that reverses across the cation planes, in μC/cm²", "methods_and_checks": ["DFT, from structures that the learned potential PET-MAD proposed. Each semilocal functional has its own relaxations, and any other method is a single point on those of r²SCAN+rVV10. The nearest checks against measurements follow, for r²SCAN+rVV10. The polarisation by the tetragonal route, against spontaneous ones inferred from Y-doped HfO2 films: 12% off on 3 values (mark 20%). This met our marks. That polarisation, against √3 times the remanent one of (111) HfO2 films with Ce, Y or Zr: 2.1 times as large on 5 values (mark 20%); the changes are 46% off; 2 of 2 go the right way. This missed our marks. A remanent value counts only the part of a film that is polar and switches."], "members": [{"member": "n = 0 (Zr32O64)", "r²SCAN+rVV10": 66.5, "r²SCAN": 67.8, "PBEsol": 66.2, "LDA": 66.1}, {"member": "n = 1 (Zr31LaO63F)", "r²SCAN+rVV10": 65.8, "r²SCAN": 67.2, "PBEsol": 65.8, "LDA": 65.6}, {"member": "n = 2 (Zr30La2O62F2)", "r²SCAN+rVV10": 66.4, "r²SCAN": 67.8, "PBEsol": 66.5, "LDA": 66.6}, {"member": "n = 4 (Zr28La4O60F4)", "r²SCAN+rVV10": 66.1, "r²SCAN": 67.4, "PBEsol": 66.5, "LDA": 67.0}], "agreement": {"margin": 0.3, "all methods": {"on_each_member's_sign": {"agree": 4, "disagree": 0}, "on_each_pair's_order": {"agree": 2, "disagree": 2, "too_close_to_tell": 2}}, "r²SCAN against r²SCAN+rVV10": {"on_each_member's_sign": {"agree": 4, "disagree": 0}, "on_each_pair's_order": {"agree": 3, "disagree": 0, "too_close_to_tell": 3}, "mean_difference": 1.35, "mean_absolute_difference_as_percent_of_the_mean_size": 2.0, "mean_absolute_difference_in_changes_between_members_as_percent_of_their_mean_size": 16.7}, "PBEsol against r²SCAN+rVV10": {"on_each_member's_sign": {"agree": 4, "disagree": 0}, "on_each_pair's_order": {"agree": 2, "disagree": 0, "too_close_to_tell": 4}, "mean_difference": 0.05, "mean_absolute_difference_as_percent_of_the_mean_size": 0.3, "mean_absolute_difference_in_changes_between_members_as_percent_of_their_mean_size": 91.7}, "LDA against r²SCAN+rVV10": {"on_each_member's_sign": {"agree": 4, "disagree": 0}, "on_each_pair's_order": {"agree": 2, "disagree": 1, "too_close_to_tell": 3}, "mean_difference": 0.125, "mean_absolute_difference_as_percent_of_the_mean_size": 0.6, "mean_absolute_difference_in_changes_between_members_as_percent_of_their_mean_size": 179.2}}}]}